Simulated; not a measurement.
{"material": "amorphous Al₆₉Sc₃₁ oxide", "family": "amorphous high-κ oxides", "design": {"base": "Al", "second": "Sc", "second_percent": 31, "third": null, "third_percent": 0, "fourth": null, "fourth_percent": 0, "nitrogen": 0}, "nominal_atomic_percent": {"Al": 27.6, "O": 60.0, "Sc": 12.4}, "method": "One cell of this glass, which learned potentials quenched from the melt and DFT then relaxed. One cell's values scatter about the glass's. Springs kept the hot anions from pairing. So fast a quench leaves more disorder than a real glass has, and the composition may really crystallise or unmix. VASP then calculated the cells in r²SCAN+rVV10 at one k-point, without spin. A cell counts as relaxed if no force is over 0.15 eV/Å. A learned potential proposes how the ions follow a strain or a field, and directions in which it slides are pinned. That can leave one cell's modulus a fifth too high. The moduli are Voigt's averages, an upper bound. Neighbours are counted within 1.32 times the cation's usual distance to its three nearest anions, and their means are over the cations. The mean bond length averages each kind of bond's median. The formation energy is from the elements' crystals and molecules, whose runs had their own cutoff and k-meshes, with no correction. The electrons' responses are plain r²SCAN's. The spectrum is of independent electrons on a finer mesh, with the empty bands raised by HSE06's shift. Tauc's line is fitted where α is 30,000 to 200,000 per cm, and no gap is given where it ends well below the cells' lowest transitions. The index is at 633 nm, from ε∞ in a finite field, with that spectrum's dispersion.", "check_against_measurements": {"summary": "Against measurements on dense films and bulk glasses of oxides and oxynitrides, this method's mean error, and its root-mean-square error in a change, were: density 1% low and 5% (45 cases); Young's modulus 18% low and 21% (29 cases); index 1% high and 3% (34 cases); dielectric constant κ 3% low and 37% (76 cases); Tauc gap 13% low and 23% (31 cases, and 1 with no value). Over amorphous materials of all sorts, they were 1% high and 2% for 50 bond lengths, and 1% high and 13% for 53 coordination numbers. No formation energy or thermal conductivity was compared.", "properties": {"density": {"bar": "met", "least_change_taken_as_resolved": "12%"}, "Young's modulus": {"bar": "missed, with an error in a change of 21% (23% among films), against a bar of 11% and 64% for predicting no change", "least_change_taken_as_resolved": "26%"}, "refractive index": {"bar": "missed, with an error in a change of 4.1% among films, against a bar of 3.5% and 19% for predicting no change", "least_change_taken_as_resolved": "7%"}, "dielectric constant κ": {"bar": "missed, with an error in a change of 37% (45% among films), against a bar of 15% and 90% for predicting no change", "least_change_taken_as_resolved": "57%"}, "Tauc gap": {"bar": "missed, with an error in a change of 23%, against a bar of 9% and 39% for predicting no change", "least_change_taken_as_resolved": "26%"}, "mean bond length": {"bar": "missed, with an error in a change of 2.7% among films, against a bar of 2% and 22% for predicting no change", "least_change_taken_as_resolved": "4%"}, "mean coordination number": {"bar": "missed, with an error in a change of 13% (15% among films), against a bar of 10% and 69% for predicting no change", "least_change_taken_as_resolved": "17%"}}}, "atoms_in_the_cell": {"Al": 28, "O": 60, "Sc": 12}, "density_g_per_cm3": 3.376, "youngs_modulus_gpa": 162.515, "mean_coordination": 5.1, "mean_bond_length_angstrom": 1.92, "formation_energy_ev_per_atom": -3.399, "bulk_modulus_gpa": 130.536, "shear_modulus_gpa": 62.868, "failures": [], "structure_from_the_learned_potential": {"cubic_cell_side_angstrom": 10.362, "positions_angstrom": {"Al": [[4.083, 0.885, 4.113], [2.72, 3.227, 2.433], [9.392, 5.13, 0.753], [5.931, 7.067, 7.821], [0.658, 7.17, 8.941], [1.079, 5.838, 3.209], [0.246, 3.051, 7.888], [7.637, 7.534, 2.492], [3.193, 5.234, 4.907], [8.5, 5.221, 3.864], [4.789, 8.886, 1.914], [5.213, 1.644, 1.464], [8.903, 0.791, 6.335], [1.671, 4.791, 0.088], [3.277, 8.83, 7.652], [4.656, 6.182, 2.522], [0.606, 5.411, 5.973], [4.828, 10.264, 9.86], [1.637, 8.253, 1.769], [2.968, 2.781, 6.127], [5.111, 3.819, 7.345], [4.494, 4.213, 10.356], [3.78, 7.117, 10.012], [1.295, 0.57, 6.011], [0.258, 8.477, 6.838], [8.422, 7.633, 9.773], [8.207, 3.475, 6.569], [7.706, 8.589, 5.29]], "O": [[1.57, 2.023, 7.174], [4.127, 8.738, 0.247], [1.051, 3.893, 9.142], [2.081, 6.482, 9.96], [5.744, 4.747, 2.956], [9.069, 2.071, 7.788], [4.293, 9.677, 3.403], [4.599, 5.845, 0.622], [5.804, 10.268, 1.182], [6.89, 7.207, 9.201], [9.712, 0.571, 2.405], [0.634, 4.984, 1.526], [1.868, 6.519, 4.836], [9.558, 8.381, 8.633], [0.916, 9.147, 0.455], [2.035, 4.295, 5.947], [8.233, 2.167, 5.322], [7.987, 9.131, 3.478], [3.204, 7.473, 2.245], [4.347, 6.539, 4.377], [6.773, 3.163, 7.605], [5.756, 3.058, 0.368], [3.758, 10.326, 8.408], [8.446, 3.581, 3.113], [6.504, 7.701, 6.269], [3.994, 4.042, 8.746], [4.43, 3.961, 5.504], [7.477, 10.122, 6.284], [10.203, 5.152, 4.315], [6.164, 0.635, 8.881], [1.191, 1.279, 9.869], [1.241, 2.362, 2.626], [7.69, 6.793, 4.175], [10.324, 10.31, 7.206], [10.232, 0.804, 4.967], [2.665, 1.367, 5.055], [8.199, 8.401, 0.999], [5.486, 1.305, 5.048], [4.25, 7.489, 8.332], [9.437, 8.36, 5.522], [9.707, 6.345, 9.928], [3.877, 1.219, 0.297], [5.642, 5.498, 7.155], [0.495, 6.658, 7.205], [1.491, 9.182, 5.564], [4.065, 9.195, 6.111], [6.744, 1.911, 2.415], [4.213, 2.172, 7.256], [1.732, 9.644, 2.904], [2.954, 3.73, 0.749], [9.828, 4.204, 6.779], [0.414, 7.425, 2.726], [8.441, 3.77, 0.125], [7.485, 4.52, 5.278], [5.852, 7.537, 2.291], [2.701, 4.794, 3.213], [4.068, 2.121, 2.799], [1.637, 8.573, 8.189], [8.631, 0.648, 10.205], [8.274, 5.811, 1.988]], "Sc": [[2.896, 1.982, 9.023], [10.221, 9.254, 3.85], [1.197, 0.663, 1.45], [3.061, 8.348, 4.495], [7.549, 2.114, 9.285], [5.444, 0.419, 6.919], [7.116, 3.924, 1.646], [6.52, 2.808, 4.272], [7.915, 10.339, 1.607], [6.082, 5.982, 5.246], [9.813, 2.204, 3.578], [10.284, 10.197, 9.282]]}}, "structure_relaxed_by_dft": {"cubic_cell_side_angstrom": 10.351, "positions_angstrom": {"Al": [[4.075, 0.883, 4.104], [2.719, 3.229, 2.438], [9.382, 5.123, 0.748], [5.918, 7.059, 7.808], [0.66, 7.146, 8.924], [1.078, 5.836, 3.203], [0.248, 3.043, 7.887], [7.631, 7.528, 2.486], [3.194, 5.228, 4.902], [8.489, 5.215, 3.858], [4.782, 8.87, 1.913], [5.207, 1.636, 1.459], [8.898, 0.785, 6.326], [1.669, 4.782, 0.093], [3.266, 8.818, 7.638], [4.651, 6.174, 2.521], [0.609, 5.402, 5.962], [4.826, 10.24, 9.851], [1.641, 8.263, 1.772], [2.968, 2.773, 6.119], [5.106, 3.809, 7.336], [4.484, 4.201, 10.342], [3.78, 7.099, 9.992], [1.299, 0.566, 6.005], [0.251, 8.465, 6.836], [8.412, 7.633, 9.761], [8.204, 3.468, 6.562], [7.694, 8.573, 5.28]], "O": [[1.57, 2.018, 7.169], [4.127, 8.718, 0.244], [1.018, 3.902, 9.145], [2.084, 6.466, 9.943], [5.742, 4.745, 2.969], [9.06, 2.065, 7.778], [4.29, 9.667, 3.395], [4.594, 5.831, 0.625], [5.798, 10.252, 1.179], [6.876, 7.203, 9.191], [9.697, 0.581, 2.415], [0.63, 4.987, 1.531], [1.865, 6.507, 4.839], [9.545, 8.375, 8.619], [0.907, 9.153, 0.464], [2.038, 4.283, 5.939], [8.226, 2.16, 5.313], [7.975, 9.127, 3.474], [3.206, 7.475, 2.249], [4.343, 6.538, 4.378], [6.765, 3.151, 7.588], [5.746, 3.048, 0.366], [3.745, 10.31, 8.406], [8.421, 3.575, 3.109], [6.493, 7.695, 6.263], [3.985, 4.031, 8.731], [4.429, 3.952, 5.492], [7.467, 10.11, 6.274], [10.193, 5.136, 4.305], [6.152, 0.621, 8.864], [1.195, 1.282, 9.852], [1.239, 2.371, 2.637], [7.685, 6.792, 4.173], [10.315, 10.299, 7.197], [10.228, 0.812, 4.963], [2.666, 1.358, 5.05], [8.198, 8.395, 1.0], [5.481, 1.303, 5.037], [4.239, 7.478, 8.314], [9.424, 8.364, 5.514], [9.692, 6.346, 9.918], [3.873, 1.211, 0.298], [5.636, 5.488, 7.147], [0.476, 6.644, 7.191], [1.489, 9.164, 5.56], [4.063, 9.194, 6.101], [6.737, 1.911, 2.402], [4.214, 2.161, 7.242], [1.732, 9.659, 2.901], [2.948, 3.722, 0.751], [9.826, 4.188, 6.762], [0.425, 7.432, 2.738], [8.425, 3.77, 0.122], [7.483, 4.512, 5.27], [5.849, 7.526, 2.292], [2.709, 4.801, 3.203], [4.068, 2.122, 2.795], [1.632, 8.551, 8.179], [8.619, 0.658, 10.202], [8.269, 5.808, 1.986]], "Sc": [[2.907, 1.948, 9.004], [10.205, 9.259, 3.843], [1.186, 0.681, 1.451], [3.061, 8.336, 4.489], [7.538, 2.112, 9.277], [5.447, 0.405, 6.894], [7.101, 3.924, 1.643], [6.512, 2.805, 4.265], [7.901, 10.338, 1.617], [6.079, 5.97, 5.237], [9.799, 2.215, 3.584], [10.269, 10.192, 9.274]]}}, "run_times": ["melt and quench on the learned potential PET-MAD-S 1.6 (with VASP's single points, to correct its pressure), 6 runs (100 atoms): 2,741 to 4,890 s each on 4 vCPUs (Intel Xeon).", "r²SCAN+rVV10 relaxation in VASP, 6 runs (100 atoms): 215 to 529 s each on 16 vCPUs (AMD EPYC, Intel Xeon).", "r²SCAN response to a field in VASP, 4 runs (100 atoms): 725 to 1,740 s each on 16 vCPUs (AMD EPYC, Intel Xeon).", "r²SCAN+rVV10 force constants in VASP, 4 runs (100 atoms): 385 to 684 s each on 16 vCPUs (AMD EPYC, Intel Xeon).", "r²SCAN+rVV10 elastic constants in VASP, 6 runs (100 atoms): 694 to 1,247 s each on 16 vCPUs (AMD EPYC, Intel Xeon).", "HSE06 levels in VASP, 4 runs (100 atoms): 116 to 238 s each on 16 vCPUs (AMD EPYC, Intel Xeon).", "r²SCAN optical spectrum in VASP, 4 runs (100 atoms): 505 to 738 s each on 16 vCPUs (AMD EPYC)."]}